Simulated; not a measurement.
{"formula": "C13H21BrN2O", "space_group": "P-1", "property": "orbital make-up of the electronic states", "method": {"name": "r²SCAN+rVV10, with Löwdin's projections of the states", "program": "our DFT code", "known_error": "In our tests on 61 crystals, our DFT code and VASP agreed within 0.05 eV on a centre and 1 point on a share nine times in ten, but another choice of orbitals often changes a share by 10 to 60% of itself, and typically moves a centre by 0.1 eV, or by 0.3 for an early metal's d and 0.7 for a metal's p."}, "notes": ["Our DFT code projects the states on free atoms' orbitals, made orthogonal by Löwdin's method, and our own script averages over energy, so counts and shares are approximate.", "A shell's centre is the mean energy of the middle 80% of its filled states, over all its element's atoms, and its marks are the means around their 10% and 90% points. Its count includes its share of the bonds, so a formally empty shell has one too.", "Energies are from the valence-band top, and states are counted down to −12 eV. A shell may have gaps between its marks, so its centre is a mean and needn't be a level. Weight in a distant band can pull a mark far out, and the centre too.", "The shares of the highest filled and the lowest empty state are means over any states that are degenerate with them. Those within 0.3 eV can differ, since a flatter band nearby can outweigh that state.", "The rest of the states lies in shells that aren't named, such as most elements' outer s, or in no orbital, as between the atoms.", "These states are calculated without spin–orbit coupling, which would split Br 4p.", "The remaining notes are on the crystal's structure and ground state.", "In a crystal of molecules, the gap in r²SCAN+rVV10 was typically 35 to 45% narrower than by G₀W₀ in our tests."], "caution": "Some of these results are doubtful; see the notes after them.", "structure": {"cell": {"a": 8.731, "b": 8.888, "c": 9.681, "alpha": 76.81, "beta": 67.11, "gamma": 83.55}, "sites": [["C", "2i", 0.0131, 0.166, 0.3227], ["C", "2i", 0.0295, 0.8007, 0.8051], ["C", "2i", 0.0822, 0.5823, 0.1299], ["C", "2i", 0.1027, 0.8192, 0.5322], ["C", "2i", 0.1516, 0.8642, 0.0815], ["C", "2i", 0.1934, 0.7537, 0.7817], ["C", "2i", 0.2132, 0.7051, 0.0467], ["C", "2i", 0.2668, 0.7733, 0.5077], ["C", "2i", 0.2578, 0.4174, 0.4138], ["C", "2i", 0.3096, 0.7419, 0.6355], ["C", "2i", 0.3162, 0.1617, 0.566], ["C", "2i", 0.3807, 0.3212, 0.4756], ["C", "2i", 0.4355, 0.6785, 0.7988], ["H", "2i", 0.0299, 0.3874, 0.8961], ["H", "2i", 0.0303, 0.8942, 0.0736], ["H", "2i", 0.0462, 0.5711, 0.253], ["H", "2i", 0.0633, 0.1917, 0.0832], ["H", "2i", 0.0628, 0.8465, 0.4362], ["H", "2i", 0.1396, 0.127, 0.3086], ["H", "2i", 0.1389, 0.8646, 0.1981], ["H", "2i", 0.1317, 0.4707, 0.1004], ["H", "2i", 0.1479, 0.443, 0.5096], ["H", "2i", 0.2023, 0.1749, 0.6638], ["H", "2i", 0.2395, 0.9533, 0.0048], ["H", "2i", 0.2178, 0.3543, 0.3497], ["H", "2i", 0.322, 0.6718, 0.0776], ["H", "2i", 0.2903, 0.0986, 0.4933], ["H", "2i", 0.3111, 0.5265, 0.3404], ["H", "2i", 0.3569, 0.7642, 0.3949], ["H", "2i", 0.411, 0.1078, 0.1017], ["H", "2i", 0.4055, 0.0943, 0.6105], ["H", "2i", 0.4095, 0.3816, 0.549], ["H", "2i", 0.4737, 0.951, 0.1713], ["H", "2i", 0.4712, 0.3556, 0.1521], ["O", "2i", 0.4195, 0.0485, 0.1966], ["N", "2i", 0.2782, 0.7118, 0.8803], ["N", "2i", 0.4599, 0.6953, 0.6516], ["Br", "2i", 0.3904, 0.2894, 0.8862]], "relaxed_in": "r²SCAN+rVV10", "starting_structure": "a measured one from the Crystallography Open Database"}, "values": {"filled_shells": {"C 2p": {"electrons_per_atom": 2.9, "centre_eV": -4.73, "lower_mark_eV": -8.8, "upper_mark_eV": -1.6}, "H 1s": {"electrons_per_atom": 0.6, "centre_eV": -4.99, "lower_mark_eV": -9.2, "upper_mark_eV": -2.9}, "O 2p": {"electrons_per_atom": 5.0, "centre_eV": -3.35, "lower_mark_eV": -7.0, "upper_mark_eV": -1.0}, "N 2p": {"electrons_per_atom": 3.2, "centre_eV": -6.25, "lower_mark_eV": -11.1, "upper_mark_eV": -1.4}, "Br 4p": {"electrons_per_atom": 5.7, "centre_eV": -0.18, "lower_mark_eV": -0.7, "upper_mark_eV": 0.0}}, "shares_within_0.3_eV_of_the_valence_band_top_percent": {"Br 4p": 82, "C 2p": 11, "O 2p": 3, "N 2p": 2, "H 1s": 1, "the rest": 1}, "shares_within_0.3_eV_of_the_conduction_band_bottom_percent": {"C 2p": 81, "N 2p": 12, "H 1s": 1, "Br 4p": 1, "the rest": 5}, "shares_of_the_highest_filled_state_percent": {"Br 4p": 80, "C 2p": 13, "O 2p": 4, "N 2p": 2, "H 1s": 1, "the rest": 1}, "shares_of_the_lowest_empty_state_percent": {"C 2p": 82, "N 2p": 11, "H 1s": 2, "the rest": 5}}, "ground_state": {"method": "r²SCAN+rVV10", "program": "our DFT code", "energy_above_hull_meV_per_atom": 110, "magnetic_order": "none"}, "notes_on_the_results": {"notes": ["What a shell has below the lowest energy that is counted, as in the 2s bands of N, O and F, is left out, so its count can be short. That limit may run through a band here, so the marks and centres of N 2p may depend on it.", "The remaining notes are on the crystal's structure and ground state.", "Its volume ends 6% smaller than in the measured structure from which it began. The calculation leaves out thermal and zero-point expansion."]}, "run_times": {"this_property": ["Our DFT code, r²SCAN+rVV10 single point with density of states (76 atoms, 3×3×3 k-mesh, 7×7×7 k-mesh for the density of states): 2.0 min on 16 vCPUs (AMD EPYC)."]}}